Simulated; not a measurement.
{"formula": "Pd7Pt2In3", "space_group": "Fmmm", "property": "optical response and colour of a metal", "method": {"name": "r²SCAN", "program": "dft", "known_error": "In our tests on 21 metals, its reflectance near 633 nm missed the measured one by 4 percentage points in the median, but by 19 to 28 in copper, TiN and AuAl₂, and in an earlier test by 38 in VN."}, "notes": ["The spectrum is that of independent particles, without local fields or spin–orbit coupling. The free electrons' damping isn't calculated, but taken as 0.1 eV. The transitions between bands are smeared by 0.1 eV, and their lifetimes, which would smooth peaks and dips, are left out.", "A reflectance is a flat surface's at normal incidence, and the colour is that of its mirror reflection in daylight. They and ε are means over polarisations. The film is free-standing and has that mean ε, and the sunlight is AM1.5G. The sphere is far smaller than the wavelength, and a value for a range is a mean over photon energy.", "The lowest plasmon is taken as the first energy at which ε₁ rises through zero with an ε₂ under 2, or under 5 if that zero is sharp."], "structure": {"cell": {"a": 5.819, "b": 7.595, "c": 17.448}, "sites": [["Pd", "4a", 0, 0, 0], ["Pd", "8f", 0.25, 0.25, 0.25], ["Pd", "16j", 0.25, 0.25, 0.0837], ["Pt", "8i", 0, 0, 0.3339], ["In", "4b", 0, 0, 0.5], ["In", "8i", 0, 0, 0.1667]], "relaxed_in": "r²SCAN", "starting_structure": "a calculated one from the Alexandria database"}, "values": {"unscreened_plasma_energy_of_free_electrons_eV": 5.02, "least_unscreened_plasma_energy_over_polarisations_eV": 4.62, "polarisation_of_plasmon_and_onset": "along b", "lowest_plasmon_eV": null, "interband_onset_eV": null, "reflectance_percent": {"450 nm": 57, "550 nm": 61, "633 nm": 61, "650 nm": 61}, "permittivity_at_633_nm": {"ε1": -6.3, "ε2": 22}, "interband_ε2": {"0.5 eV": 38, "0.75 eV": 26, "1 eV": 27, "1.25 eV": 32, "1.5 eV": 29, "2 eV": 21, "3 eV": 10, "5 eV": 5.4}, "plasmonic_quality_−ε1/ε2_at_633_nm": 0.29, "colour_CIELAB": {"L*": 82, "a*": -1, "b*": 4, "C*": 4}, "sunlight_absorbed_by_an_opaque_piece_percent": 37, "daylight_through_a_10_nm_film_percent": 23, "width_of_hyperbolic_range_eV": 0.0, "absorption_of_a_small_sphere_in_water_um2_per_um3": {"400 to 700 nm": 18, "700 to 1350 nm": 4.9}, "mean_interband_ε2_from_800_to_2500_nm": 29}, "ground_state": {"method": "r²SCAN", "program": "dft", "energy_above_hull_meV_per_atom": 16, "magnetic_order": "none"}, "notes_on_the_results": {"notes": ["The free electrons' plasma energy is 5.02 eV (4.6 along a, 5.7 along b and 4.6 along c). The plasmon is given for light polarised along b, where the crystal conducts best. That polarisation's ε₁ first rises through zero at 5.19 eV, but with an ε₂ of 5.1 that is too damped to count as a plasmon. That polarisation has no plasmon up to 24 eV.", "Up to 8 eV, the mean ε₂ of the transitions between bands has a local peak of 33 at 1.3 eV. For light polarised along b, the ε₂ of the transitions between bands is already over 1 at 0.3 eV, the lowest energy that is looked at, so no onset is given.", "At 633 nm, depending on the polarisation, it reflects 63% along a, 57% along b and 63% along c, a contrast of 6 points.", "The absorption of a small sphere of it in water has no strong, clear peak between 0.5 and 5 eV, but rises to 71 μm² per μm³ by 5 eV. The sphere's plasmon needs ε₁ near −3.5 and a small ε₂.", "From 7.23 eV to 7.71 eV, ε₁ is negative for one polarisation and positive for another, and that is the widest of several such stretches. But to count as hyperbolic it has to be larger in size than ε₂ in both, and no such range is 0.05 eV wide. Within that stretch it comes nearest at 7.62 eV, where ε is 0.08 + 3.9i along a, −0.11 + 3.9i along b and 0.11 + 3.9i along c."]}, "run_times": {"this_property": ["r²SCAN single point with independent-particle optics (12 atoms, 320 k-points, 80-point k-mesh for the optics, 207 bands, k·p interpolation between the k-points): 4.2 min on 4 vCPUs (AMD EPYC)."]}}